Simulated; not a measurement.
{"formula": "Ba2BiScO5", "space_group": "Cmc2_1", "property": "Seebeck coefficient against doping and temperature", "of": {"carriers": "holes"}, "method": {"name": "Boltzmann equation at a constant relaxation time, on HSE06's bands with spin–orbit coupling, as our own script fitted them to its levels and r²SCAN's", "program": "The DFT code and BoltzTraP2 26.3.1", "known_error": "In our only tests with gaps over 1 eV in r²SCAN, on three oxides and TiCoSb, whose gaps reach 2.2 eV, it fell short of all 14 measured coefficients, typically by a third. Our checks add no k-points between the lines that a note describes, so a value can occasionally be off by several times what they show, above all where many bands cross near an edge, as in a supercell."}, "notes": ["Each mass is that of one parabolic band with as many holes and the same conductivity or Seebeck coefficient.", "The values without an axis are for grains of all orientations side by side.", "While one sign of carrier conducts, the coefficient depends on how the relaxation time changes with energy, and not on its length. The second set of values has scattering in proportion to the density of states, which in doped crystals missed measurements by more, nearly always falling short, and sometimes had the wrong sign.", "Doping only moves the Fermi level in the static crystal's bands, which is crude at 10²¹ per cm³. Phonon drag and polarons are left out, and whether the crystal can be so doped or so heated isn't calculated.", "The remaining notes are on the crystal's structure and ground state.", "With spin–orbit coupling a gap in r²SCAN is usually too narrow, so it needn't be nearer the real one than the gap without."], "caution": "Some of these results are doubtful; see the notes after them.", "values": {"net_doping_per_cm3": [1e+18, 1e+19, 1e+20, 1e+21], "seebeck_coefficient_microvolt_per_K": {"300 K": [760, 561, 364, 171], "600 K": [819, 621, 422, 224], "900 K": [839, 640, 442, 241]}, "seebeck_coefficient_with_scattering_by_density_of_states_microvolt_per_K": {"300 K": [749, 551, 355, 177], "600 K": [847, 648, 450, 256], "900 K": [877, 678, 480, 280]}, "seebeck_coefficient_by_axis_microvolt_per_K": {"a": {"300 K": [784, 586, 388, 195], "600 K": [831, 633, 434, 233], "900 K": [840, 642, 443, 240]}, "b": {"300 K": [793, 595, 397, 205], "600 K": [859, 661, 462, 263], "900 K": [873, 674, 476, 274]}, "c": {"300 K": [718, 520, 321, 116], "600 K": [756, 558, 359, 156], "900 K": [780, 582, 383, 182]}}, "conductivity_over_relaxation_time_1e18_per_ohm_m_s": {"300 K": [0.0041, 0.041, 0.4, 3.8], "600 K": [0.0036, 0.036, 0.36, 3.5], "900 K": [0.0034, 0.034, 0.34, 3.3]}, "conductivity_over_relaxation_time_by_axis_1e18_per_ohm_m_s": {"a": {"300 K": [0.0052, 0.052, 0.52, 5.3], "600 K": [0.0053, 0.053, 0.53, 5.4], "900 K": [0.0052, 0.052, 0.52, 5.1]}, "b": {"300 K": [0.0022, 0.022, 0.23, 2.3], "600 K": [0.0027, 0.027, 0.27, 2.8], "900 K": [0.003, 0.03, 0.3, 3.1]}, "c": {"300 K": [0.0048, 0.048, 0.47, 3.8], "600 K": [0.0027, 0.027, 0.27, 2.3], "900 K": [0.0019, 0.019, 0.19, 1.7]}}, "fermi_level_below_the_valence_band_top_eV": {"300 K": [-0.17, -0.11, -0.05, 0.02], "600 K": [-0.39, -0.27, -0.15, -0.02], "900 K": [-0.62, -0.44, -0.26, -0.07]}, "conductivity_mass_in_electron_masses": {"300 K": [6.9, 6.9, 7.0, 7.4], "600 K": [7.9, 7.9, 7.9, 8.1], "900 K": [8.4, 8.4, 8.4, 8.5]}, "seebeck_mass_in_electron_masses": {"300 K": [7.9, 7.9, 7.8, 7.4], "600 K": [6.2, 6.2, 6.2, 5.9], "900 K": [4.8, 4.8, 4.8, 4.5]}, "highest_power_factor_over_relaxation_time_1e10_W_per_m_K2_s": {"300 K": 11, "600 K": 17, "900 K": 19}, "doping_at_that_power_factor_per_cm3": {"300 K": 1e+21, "600 K": 1e+21, "900 K": 1e+21}, "seebeck_coefficient_at_that_power_factor_microvolt_per_K": {"300 K": 171, "600 K": 224, "900 K": 241}, "gap_of_these_bands_eV": 2.78}, "structure": {"cell": {"a": 3.636, "b": 15.029, "c": 11.19}, "sites": [["Ba", "4a", 0, 0.1057, 0], ["Ba", "4a", 0, 0.1351, 0.3874], ["Bi", "4a", 0, 0.2118, 0.6801], ["Sc", "4a", 0, 0.4712, 0.2291], ["O", "4a", 0, 0.0655, 0.6557], ["O", "4a", 0, 0.286, 0.0397], ["O", "4a", 0, 0.3293, 0.3048], ["O", "4a", 0, 0.3995, 0.6796], ["O", "4a", 0, 0.4932, 0.8986]], "relaxed_in": "r²SCAN", "starting_structure": "a calculated one from the Alexandria database"}, "ground_state": {"method": "r²SCAN", "program": "dft", "energy_above_hull_meV_per_atom": 99, "magnetic_order": "none"}, "notes_on_the_results": {"notes": ["The holes are so heavy that they may hop rather than move in bands, which the calculation assumes.", "The bands are r²SCAN's, corrected by a fit to HSE06's own levels at 39 k-points. Near the edges the fit misses a point that is left out of it by about 8 meV, on average.", "The bands have a gap of 2.78 eV, against a gap of 2.15 eV in r²SCAN with spin–orbit coupling.", "Within 0.3 eV of their top, the valence bands have maxima at the zone-boundary point k = (0.5, 0.5, 0) (one valley), at a point near k = (0.31, 0.99, 0.5) (2 valleys, 0.04 eV lower), at a point near k = (0.5, 0, 0) (2 valleys, in one spin–orbit branch, 0.04 eV lower) and at the zone-boundary point k = (0.5, 0.5, 0) (one valley, in one spin–orbit branch, 0.06 eV lower). Here k is in the reciprocal axes of the conventional cell. Valleys with a barrier of under 15 meV between them count as one. Where the coupling parts the spins, a valley that is named for a point may lie beside it. Where two bands cross, the interpolation can make the crossing look like a valley.", "The sums count the calculated bands' states within 1.2 eV of the band edges, with BoltzTraP2's limit on the Fermi function's argument (fd._FD_XMAX) set to 60. For the second set, our script finds the mean squared velocity at each energy in bins of 0.005 meV, on up to eight randomly shifted k-meshes.", "BoltzTraP2 interpolated the bands from 345 k-points that symmetry leaves distinct, and misses further points near the edges by about 1 meV. The crystal's lattice planes lie up to 11.2 Å apart, so each k-point near a band edge was put on a line of 12 across the zone, at right angles to those planes. As a check, the sums were repeated with lines of half as many, and with a Fourier series that is smoother from one line to the next, each time with other random shifts. That changes the given tables of Seebeck coefficients and conductivities by 4% or less, with a coefficient's size taken as at least 86 μV/K and at most 500.", "The highest power factor is sought among the dopings of 10¹⁷ to 10²¹ per cm³ that give the coefficient the carriers' own sign, and leave the Fermi level within 0.5 eV of the gap. At 300, 600 and 900 K it is still rising at one of those limits.", "The remaining notes are on the crystal's structure and ground state.", "Without spin–orbit coupling, a wide gap in r²SCAN of an oxide of Bi is typically within about 10% of the measured edge of absorption."]}, "run_times": {"this_property": ["r²SCAN+SOC single point with band energies, 6 runs (18 atoms, 40 k-points): from 36 s (bands at 24 k-points) to 96 s (bands at 57 k-points) on 16 vCPUs (Intel Xeon), summing to 5.9 min.", "Gaussian-process model of a hybrid's correction to the bands, 3 runs: 2 to 3 s each on 4 vCPUs (Intel Xeon), summing to 8 s.", "HSE06+SOC single point with band energies, 3 runs (18 atoms, 20 k-points, light settings): from 2.6 min to 5.1 min (both of those: bands at 9 k-points) on 32 vCPUs (Intel Xeon), summing to 12 min.", "r²SCAN+SOC single point with band energies, 3 runs (18 atoms, 40 k-points): from 2.8 min to 3.5 min (both of those: bands at 70 k-points) on 16 vCPUs (Intel Xeon), summing to 9.6 min.", "BoltzTraP2, band interpolation and Boltzmann transport, 3 runs (18 atoms, 14 bands): from 17 s (213 irreducible k-points) to 19 s (345 irreducible k-points) on 4 vCPUs (AMD EPYC), summing to 55 s.", "BoltzTraP2, band interpolation and search for valleys (18 atoms, 14 bands, 142 irreducible k-points): 3 s on 4 vCPUs (AMD EPYC).", "Together these used 10 vCPU-hours."]}}